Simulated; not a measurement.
{"formula": "KInZrCl6", "space_group": "P-31c", "property": "Bader charges", "method": {"name": "r²SCAN+rVV10, with Bader's analysis of the density", "program": "our DFT code", "known_error": "In our tests on over 100 crystals, our DFT code's and VASP's mean charges of an element differed by 0.01 e in the median, and by about 0.3 e at most, in perchlorates, where our DFT code's match a calculation with all the electrons."}, "notes": ["A Bader charge is not an oxidation state: in a salt it's usually smaller, and in an alloy it also counts how the atoms share the space.", "Our own script averages the atoms' charges, and gives any maximum of the density on a bond between two like atoms of a non-metal or metalloid to those atoms.", "The remaining notes are on the crystal's structure and ground state.", "The gap of a halide in r²SCAN+rVV10 is typically 25 to 35% too narrow, by our tests."], "structure": {"cell": {"a": 7.502, "c": 11.479}, "sites": [["K", "2c", "1/3", "2/3", 0.25], ["In", "2b", 0, 0, 0], ["Zr", "2d", "2/3", "1/3", 0.25], ["Cl", "12i", 0.0619, 0.3973, 0.626]], "relaxed_in": "r²SCAN+rVV10", "starting_structure": "a calculated one from the Alexandria database"}, "values": {"mean_charges_e": {"K": 0.87, "In": 0.86, "Zr": 2.45, "Cl": -0.7}, "mean_basin_volumes_Å3": {"K": 21.8, "In": 31.9, "Zr": 11.7, "Cl": 34.3}}, "ground_state": {"method": "r²SCAN+rVV10", "program": "our DFT code", "energy_above_hull_meV_per_atom": 53, "magnetic_order": "none"}, "notes_on_the_results": {"notes": ["The basins leave out 3% of the cell, where the density is under 0.001 electrons per bohr³."]}, "run_times": {"this_property": ["Our DFT code, r²SCAN+rVV10 single point with Bader charges (18 atoms, 81 k-points): 23 s on 16 vCPUs (Intel Xeon)."]}}